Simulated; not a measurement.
{"material": "amorphous SiO₂/largely crystalline HfO₂ with an oxide layer of 75% Sm and 25% P", "family": "dipole layers between amorphous silica and largely crystalline hafnia", "design": {"dopant": "Sm", "codopant": "P", "share": 25}, "added_cations_1e14_per_cm2": {"P": 1.81, "Sm": 5.44}, "method": "Learned potentials made this structure. NEP89 quenched the two films, and PET-MAD relaxed them, and then, with every mass set to 25 u, melted the middle of the stack at 5000 K, held it at 3200 K for 4.5 ps, cooled it to 1400 K in 9 ps and then to 100 K, and relaxed it. r²SCAN in our DFT code at 500 eV (PAW, Γ point, dipole correction) then relaxed it for up to 12 steps, towards 0.12 eV/Å. Atoms tagged 0 stayed where the potentials put them, and those tagged 2 moved as one body. The undoped stacks' and crystalline oxides' values were calculated beforehand in our DFT code, with the same PAW files. A threshold shift is the vacuum step of a blank, which is the same stack with a layer of HfO₂, less this stack's. The learned potential is poor for open 4f shells, so it melted Y in place of Sm, and only the DFT relaxation tells the two apart. There Sm is trivalent, with its 4f electrons held in the core, so their levels are left out of the gap. In trials with P alone, no chain of bonds joined the silica to the hafnia in 3 of 16 cells. The shift of such a cell is that of two separate faces with the oxide between them, and not of a bonded gate stack.", "check_against_measurements": "This method missed its check: for six elements, differences between mean shifts were 0.32 V off, where 0.25 was allowed and predicting no change gives 0.44. That supports a large change's direction, and not its size. The other quantities are unchecked. No measured shift was compared for P. No measured shift was compared for Sm.", "limits": "There is no silicon channel, gate metal or fixed charge, and the layer was put at the interface by hand. The potentials have no explicit long-range electrostatics. PET-MAD's energies favour large dipoles more than r²SCAN's do, so it probably exaggerates differences between layers. The slab's free faces can set its gap. The melt's height is fixed by an assumed volume for each oxide, which the added thickness mostly repeats.", "note": "This is one small glass. Its step scatters from glass to glass by 0.6 to 1.2 V, depending on the layer, so only the mean of many is a prediction. A state's shares are as our DFT code divides it among the atoms, and another division would give other shares.", "caution": "Some of these results are doubtful; see the notes after them.", "zero_of_the_shifts": "The blank only adds HfO₂ to HfO₂, which should shift nothing, yet its vacuum step lies 0.26 ± 0.05 V from that of the stack with no layer, for an unknown cause. So the zero of these shifts is unsure by about that much, and those from the blank were mostly more negative than the measured ones.", "threshold_shift_of_all_cells_V": {"mean": -0.531, "standard_error": 0.08, "cells": 126, "mean_from_the_stack_with_no_layer": -0.278}, "r2SCAN": {"vacuum_step_hafnia_less_silica_eV": -2.007, "slab_gap_eV": 3.532, "highest_filled_state_shares": {"Si": 0.0, "O": 0.95, "Hf": 0.05, "Sm": 0.0, "P": 0.0}, "lowest_empty_state_shares": {"Si": 0.0, "O": 0.42, "Hf": 0.58, "Sm": 0.0, "P": 0.0}, "threshold_shift_V": -0.395, "largest_force_left_eV_per_angstrom": 0.029, "dopants": {"P": {"effective_coordination_number": 3.98, "oxygen_bond_angstrom": 1.543, "share_of_its_oxygens_on_Si": 0.0, "share_of_its_oxygens_on_Hf": 0.5}, "Sm": {"effective_coordination_number": 5.46, "oxygen_bond_angstrom": 2.326, "share_of_its_oxygens_on_Si": 0.52, "share_of_its_oxygens_on_Hf": 0.48}}, "Si_O_Si_bridges": 42, "oxygens_on_one_Si": 12, "O_O_bonds": 0}, "structure_from_the_learned_potentials": {"cell_angstrom": [10.5, 10.5, 29.0], "elements": "Si O O O O O Si Si Si O O Si O O O O Si O Si O O Si Si O O O Si O O Si O O Si Si O Si O Si O O Si Si Si O O O O O Si O O O O O O O O O Si O O O Si O Si O Si O O O Si O Hf Hf Hf O O O O O O O O O O O O Hf Hf Hf O O Hf Hf Hf O Hf Hf O Hf Hf O O O O O Hf O O O Hf Hf O Hf O O O Hf O Hf O O O O O O O O Hf O O O O O O Hf Hf Hf O Hf O O O O O O O Sm O O Sm Sm Sm O Sm O O O O O O O Sm P P O", "tags": "1110001011101001010110000001010001111000110010010101001010110110100101012222112221122111111211222121212111221111211122122111122222122121222111221111111111111111111111", "positions_angstrom": [[9.59, 5.974, 10.96], [9.024, 5.208, 9.65], [5.081, 9.641, 9.987], [1.648, 9.165, 5.414], [3.771, 7.743, 5.037], [7.476, 1.032, 5.677], [3.193, 2.307, 11.937], [8.667, 5.42, 8.091], [6.108, 7.109, 12.382], [1.915, 1.292, 11.884], [7.031, 7.262, 11.079], [5.131, 8.196, 5.824], [4.625, 9.327, 14.8], [7.151, 5.95, 7.971], [3.136, 3.356, 6.98], [7.678, 9.307, 9.538], [9.757, 3.975, 6.068], [2.284, 5.981, 16.577], [4.71, 3.02, 6.952], [4.274, 1.987, 10.823], [1.923, 4.267, 9.201], [0.182, 9.459, 6.03], [2.316, 7.725, 5.733], [6.136, 0.165, 7.7], [9.752, 8.157, 5.693], [8.655, 4.036, 7.257], [6.038, 0.501, 6.14], [2.862, 9.425, 11.587], [9.465, 2.635, 5.263], [1.386, 4.224, 10.733], [4.958, 1.707, 6.014], [1.26, 6.576, 5.314], [10.224, 6.617, 5.878], [4.045, 8.7, 10.812], [3.798, 1.848, 13.424], [5.63, 2.468, 10.003], [1.99, 0.313, 15.475], [5.891, 5.716, 6.982], [1.317, 1.88, 8.281], [0.708, 3.971, 6.785], [6.385, 10.277, 9.258], [4.221, 2.608, 14.871], [0.189, 0.71, 8.44], [9.818, 6.382, 7.45], [10.008, 1.259, 12.663], [0.458, 9.828, 7.606], [9.933, 0.17, 5.315], [6.354, 3.608, 10.824], [9.016, 1.282, 6.031], [2.602, 3.816, 11.764], [6.062, 6.858, 5.808], [0.01, 0.541, 10.06], [9.345, 1.273, 7.652], [4.539, 5.926, 7.873], [3.571, 7.585, 9.718], [2.402, 7.455, 7.343], [9.5, 7.591, 10.735], [9.585, 5.311, 5.14], [0.374, 1.495, 11.34], [0.688, 5.618, 11.118], [4.741, 8.423, 7.394], [4.806, 8.011, 12.097], [9.363, 1.699, 14.13], [5.104, 2.772, 8.496], [8.126, 8.481, 10.88], [5.697, 9.625, 5.317], [1.774, 3.389, 7.85], [0.265, 3.042, 10.859], [5.662, 4.224, 6.382], [5.217, 3.792, 14.496], [3.788, 7.325, 8.15], [6.644, 1.199, 9.978], [4.369, 4.627, 23.524], [7.869, 9.88, 23.542], [6.118, 1.963, 22.427], [7.869, 0.848, 22.149], [0.609, 7.663, 17.898], [4.38, 9.701, 17.357], [6.12, 8.585, 23.911], [4.37, 3.374, 21.939], [7.872, 8.629, 21.956], [7.734, 7.736, 18.198], [1.408, 2.768, 17.808], [6.116, 5.774, 23.956], [6.115, 0.529, 23.963], [2.825, 2.999, 15.625], [6.407, 10.292, 19.248], [2.695, 1.323, 17.046], [2.15, 6.488, 18.652], [5.606, 5.887, 14.888], [9.33, 8.197, 15.163], [4.369, 0.847, 22.142], [6.085, 6.346, 18.498], [9.444, 6.541, 18.466], [4.368, 9.881, 23.539], [0.868, 0.848, 22.142], [0.868, 4.629, 23.529], [6.007, 0.962, 17.625], [4.371, 8.627, 21.955], [7.744, 4.195, 16.717], [7.867, 4.627, 23.527], [2.771, 4.649, 19.378], [2.619, 0.531, 23.96], [7.357, 2.325, 17.277], [4.426, 1.995, 18.423], [2.782, 10.027, 20.002], [2.62, 7.217, 22.436], [9.615, 3.335, 23.902], [10.225, 1.892, 20.157], [6.064, 7.623, 20.25], [4.215, 3.458, 19.818], [0.811, 0.098, 19.93], [9.622, 8.588, 23.912], [7.849, 8.905, 19.856], [5.575, 4.787, 19.606], [9.56, 9.813, 19.601], [7.869, 6.103, 22.144], [9.618, 1.966, 22.431], [9.565, 5.272, 16.499], [9.62, 7.218, 22.437], [2.62, 5.776, 23.957], [4.126, 7.154, 18.446], [1.247, 0.173, 17.971], [9.29, 7.253, 20.291], [2.517, 2.205, 20.356], [2.62, 3.336, 23.894], [0.864, 3.375, 21.945], [9.62, 0.53, 23.964], [2.619, 1.964, 22.425], [7.868, 3.375, 21.942], [7.539, 4.997, 14.803], [9.618, 5.776, 23.957], [0.87, 6.1, 22.143], [0.413, 5.224, 19.031], [0.869, 8.626, 21.955], [0.972, 3.389, 19.728], [0.869, 9.882, 23.538], [6.119, 7.218, 22.435], [6.118, 3.333, 23.896], [4.159, 8.699, 19.839], [4.712, 1.463, 15.921], [2.619, 7.415, 20.354], [4.37, 6.1, 22.138], [2.619, 8.588, 23.909], [7.791, 1.937, 13.814], [1.116, 5.798, 14.463], [6.74, 7.509, 13.871], [7.139, 3.833, 12.76], [5.715, 5.594, 12.779], [8.146, 9.372, 12.202], [2.922, 9.969, 13.648], [7.867, 9.564, 14.286], [0.385, 9.414, 16.274], [3.62, 6.34, 14.525], [0.917, 4.043, 16.064], [5.541, 7.589, 16.341], [6.553, 9.905, 16.248], [5.925, 5.126, 16.792], [10.036, 3.011, 14.798], [9.519, 0.37, 15.082], [1.935, 8.113, 15.074], [8.862, 5.425, 12.323], [9.334, 6.23, 14.402], [5.209, 9.079, 16.179], [2.254, 6.605, 15.136], [7.903, 5.159, 18.452]]}, "structure_after_r2SCAN": {"cell_angstrom": [10.5, 10.5, 29.0], "elements": "Si O O O O O Si Si Si O O Si O O O O Si O Si O O Si Si O O O Si O O Si O O Si Si O Si O Si O O Si Si Si O O O O O Si O O O O O O O O O Si O O O Si O Si O Si O O O Si O Hf Hf Hf O O O O O O O O O O O O Hf Hf Hf O O Hf Hf Hf O Hf Hf O Hf Hf O O O O O Hf O O O Hf Hf O Hf O O O Hf O Hf O O O O O O O O Hf O O O O O O Hf Hf Hf O Hf O O O O O O O Sm O O Sm Sm Sm O Sm O O O O O O O Sm P P O", "tags": "1110001011101001010110000001010001111000110010010101001010110110100101012222112221122111111211222121212111221111211122122111122222122121222111221111111111111111111111", "positions_angstrom": [[9.569, 6.055, 10.88], [9.013, 5.186, 9.639], [5.009, 9.711, 9.901], [1.648, 9.165, 5.414], [3.771, 7.743, 5.037], [7.476, 1.032, 5.677], [3.113, 2.41, 11.882], [8.667, 5.42, 8.091], [5.974, 7.327, 12.299], [1.817, 1.407, 11.916], [6.907, 7.43, 11.004], [5.131, 8.196, 5.824], [4.676, 9.665, 14.697], [7.151, 5.95, 7.971], [3.136, 3.356, 6.98], [7.66, 9.407, 9.488], [9.757, 3.975, 6.068], [2.043, 6.281, 16.399], [4.71, 3.02, 6.952], [4.132, 1.996, 10.743], [1.928, 4.314, 9.167], [0.182, 9.459, 6.03], [2.316, 7.725, 5.733], [6.136, 0.165, 7.7], [9.752, 8.157, 5.693], [8.655, 4.036, 7.257], [6.038, 0.501, 6.14], [2.68, 9.539, 11.354], [9.465, 2.635, 5.263], [1.35, 4.312, 10.677], [4.958, 1.707, 6.014], [1.26, 6.576, 5.314], [10.224, 6.617, 5.878], [3.934, 8.819, 10.712], [3.778, 2.013, 13.337], [5.53, 2.49, 10.01], [1.899, 0.622, 15.366], [5.891, 5.716, 6.982], [1.317, 1.88, 8.281], [0.708, 3.971, 6.785], [6.348, 10.342, 9.253], [4.118, 2.836, 14.752], [0.189, 0.71, 8.44], [9.818, 6.382, 7.45], [9.851, 1.39, 12.551], [0.458, 9.828, 7.606], [9.933, 0.17, 5.315], [6.154, 3.701, 10.796], [9.016, 1.282, 6.031], [2.545, 3.921, 11.733], [6.062, 6.858, 5.808], [-0.018, 0.572, 10.054], [9.345, 1.273, 7.652], [4.539, 5.926, 7.873], [3.582, 7.578, 9.722], [2.402, 7.455, 7.343], [9.436, 7.645, 10.57], [9.585, 5.311, 5.14], [0.3, 1.586, 11.286], [0.662, 5.711, 11.051], [4.741, 8.423, 7.394], [4.701, 8.31, 12.091], [9.146, 1.932, 13.941], [5.104, 2.772, 8.496], [8.098, 8.554, 10.802], [5.697, 9.625, 5.317], [1.774, 3.389, 7.85], [0.235, 3.123, 10.781], [5.662, 4.224, 6.382], [5.096, 4.03, 14.385], [3.788, 7.325, 8.15], [6.569, 1.24, 10.039], [4.125, 5.056, 23.302], [7.626, 10.308, 23.32], [5.875, 2.392, 22.205], [7.625, 1.276, 21.928], [0.395, 7.978, 17.745], [4.177, 9.963, 17.25], [5.877, 9.014, 23.689], [4.126, 3.803, 21.717], [7.629, 9.058, 21.735], [7.504, 8.07, 18.023], [1.156, 3.127, 17.58], [5.873, 6.203, 23.735], [5.872, 0.957, 23.741], [2.713, 3.27, 15.45], [6.099, 10.636, 19.185], [2.521, 1.662, 16.93], [1.927, 6.825, 18.487], [5.412, 6.131, 14.781], [9.037, 8.61, 15.156], [4.125, 1.276, 21.92], [5.844, 6.693, 18.349], [9.226, 6.887, 18.299], [4.125, 10.31, 23.317], [0.625, 1.277, 21.921], [0.625, 5.057, 23.307], [5.832, 1.31, 17.537], [4.128, 9.055, 21.734], [7.528, 4.52, 16.667], [7.624, 5.056, 23.306], [2.522, 4.981, 19.121], [2.375, 0.96, 23.738], [7.202, 2.641, 17.211], [4.213, 2.32, 18.276], [2.549, 10.392, 19.844], [2.377, 7.646, 22.214], [9.372, 3.764, 23.68], [9.961, 2.26, 19.96], [5.831, 7.985, 20.056], [3.958, 3.819, 19.613], [0.568, 0.443, 19.796], [9.378, 9.016, 23.691], [7.631, 9.269, 19.641], [5.327, 5.134, 19.453], [9.329, 10.186, 19.271], [7.626, 6.531, 21.922], [9.374, 2.394, 22.209], [9.36, 5.558, 16.406], [9.377, 7.647, 22.215], [2.377, 6.204, 23.735], [3.892, 7.491, 18.269], [1.08, 0.592, 17.875], [9.056, 7.676, 20.103], [2.259, 2.578, 20.145], [2.376, 3.764, 23.673], [0.621, 3.804, 21.723], [9.376, 0.959, 23.742], [2.375, 2.393, 22.204], [7.625, 3.804, 21.72], [7.33, 5.273, 14.756], [9.375, 6.204, 23.735], [0.627, 6.529, 21.921], [0.153, 5.615, 18.992], [0.626, 9.054, 21.733], [0.712, 3.742, 19.49], [0.625, 10.311, 23.316], [5.876, 7.646, 22.214], [5.874, 3.762, 23.674], [3.952, 9.111, 19.599], [4.62, 1.737, 15.832], [2.386, 7.808, 20.144], [4.127, 6.529, 21.916], [2.375, 9.016, 23.687], [7.548, 1.927, 13.609], [0.926, 6.152, 14.24], [6.629, 7.702, 13.778], [7.065, 4.025, 12.697], [5.533, 5.827, 12.678], [8.208, 9.398, 12.144], [2.824, 10.065, 13.5], [7.556, 9.968, 14.151], [0.173, 9.787, 16.205], [3.436, 6.638, 14.383], [0.682, 4.28, 15.713], [5.386, 7.871, 16.242], [6.43, 10.181, 16.327], [5.681, 5.391, 16.692], [9.643, 3.401, 14.374], [9.351, 0.776, 15.044], [1.763, 8.414, 14.925], [8.784, 5.611, 12.228], [9.055, 6.653, 14.279], [5.1, 9.373, 16.129], [2.06, 6.902, 14.972], [7.667, 5.514, 18.36]]}, "notes_on_the_results": {"known_limit": "Where our DFT code holds a lanthanide's 4f shell in the core, it uses pslibrary's PAW files with an added f projector. That projector was set by agreement with VASP, so a repeat in VASP isn't wholly independent. "}, "run_times": ["melt and quench of 2 cells with the learned potential PET-MAD, 64 runs (166 atoms): 2,978 to 6,451 s each on 4 vCPUs (AMD EPYC, Intel Xeon).", "r²SCAN relaxation in our DFT code, 128 runs (166 atoms): 169 to 1,270 s each on 16 vCPUs (AMD EPYC, Intel Xeon).", "HSE06 single point in our DFT code, 3 runs (166 atoms): 434 to 578 s each on 16 vCPUs (AMD EPYC)."]}